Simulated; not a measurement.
{"material": "amorphous Fe₇₃Al₁₈Ta₉", "nominal_atomic_percent": {"Al": 18.0, "Fe": 73.0, "Ta": 9.0}, "how_its_cells_were_made": "The learned potential PET-OMat-S 1.0 cooled 4 melts of about 100 atoms (starting temperature 1900 to 2400 K) at 23 to 80 K/ps, with its pressure corrected to DFT's, to 45% of their starting temperature, and then to 300 K in a few ps. VASP, in r²SCAN at one k-point, with collinear spin from a ferromagnetic start, then relaxed each glass's atoms and volume at 0 K. So fast a quench leaves more disorder than a real glass has, and the composition may really crystallise or unmix.", "cell": "Number 3 of 4. One cell's values scatter about the glass's.", "atoms_in_the_cell": {"Al": 17, "Fe": 71, "Ta": 9}, "structure": {"method": "A learned potential's quench, relaxed in r²SCAN by VASP.", "cubic_cell_side_angstrom": 10.775, "positions_angstrom": {"Al": [[1.49, 1.79, 2.32], [1.3, 1.37, 5.22], [1.4, 9.76, 2.26], [10.04, 10.73, 6.38], [8.38, 9.13, 3.43], [10.65, 7.9, 3.37], [0.46, 7.41, 0.97], [2.9, 9.74, 9.26], [4.15, 6.44, 1.35], [3.83, 1.42, 6.25], [2.38, 7.48, 5.27], [7.23, 8.34, 5.63], [6.91, 4.24, 7.26], [4.98, 1.81, 10.48], [5.59, 8.94, 8.52], [5.32, 4.15, 3.13], [2.51, 4.44, 2.45]], "Fe": [[2.78, 1.99, 8.7], [6.69, 2.84, 1.6], [5.36, 0.4, 1.88], [9.91, 8.01, 9.81], [0.95, 3.89, 9.11], [4.58, 4.17, 0.41], [3.15, 2.81, 4.23], [4.75, 0.46, 8.37], [5.93, 9.77, 3.88], [6.29, 7.0, 7.44], [6.98, 3.6, 9.91], [4.86, 7.91, 5.29], [5.92, 7.63, 0.07], [4.13, 6.11, 3.95], [6.49, 5.43, 0.89], [6.85, 9.27, 1.55], [0.2, 1.96, 7.75], [4.84, 3.13, 8.17], [7.76, 4.86, 2.88], [7.51, 10.36, 7.56], [2.51, 3.46, 6.78], [10.3, 0.81, 1.09], [8.73, 8.38, 7.74], [7.77, 0.23, 5.22], [4.01, 2.29, 2.01], [1.06, 1.31, 10.16], [2.02, 5.53, 0.3], [10.53, 5.4, 2.64], [10.22, 0.12, 3.59], [4.96, 3.59, 5.58], [2.55, 2.96, 0.19], [2.17, 7.03, 2.79], [8.39, 6.27, 6.57], [3.92, 7.16, 9.46], [7.72, 0.67, 2.92], [5.5, 5.43, 9.29], [2.8, 8.39, 0.59], [1.8, 0.17, 7.38], [0.15, 6.34, 5.38], [8.56, 7.09, 1.31], [0.25, 4.07, 6.58], [6.99, 1.43, 8.9], [2.19, 5.03, 4.94], [7.68, 9.07, 9.99], [5.39, 1.46, 4.1], [0.59, 3.52, 4.05], [7.21, 2.87, 4.48], [1.86, 5.99, 7.34], [10.35, 6.33, 7.91], [8.73, 4.55, 0.76], [4.06, 8.9, 2.56], [10.4, 5.58, 10.32], [9.59, 1.95, 4.95], [6.46, 5.63, 5.07], [3.46, 8.21, 7.36], [8.63, 6.72, 4.09], [3.19, 4.7, 9.08], [0.41, 3.67, 0.97], [8.6, 2.04, 7.13], [3.05, 0.25, 0.74], [9.69, 8.42, 5.55], [3.29, 0.34, 3.53], [1.03, 9.53, 4.86], [1.54, 7.21, 9.47], [5.17, 9.99, 10.61], [9.25, 4.22, 8.18], [0.8, 9.63, 10.5], [5.5, 10.16, 6.22], [3.23, 9.85, 5.62], [6.27, 1.71, 6.58], [9.47, 9.42, 1.11]], "Ta": [[0.73, 8.61, 7.51], [7.64, 0.68, 0.41], [6.31, 7.21, 2.96], [9.06, 4.41, 5.07], [9.28, 2.71, 2.52], [9.46, 2.59, 10.05], [7.96, 6.25, 9.4], [9.7, 10.66, 9.1], [4.28, 5.69, 6.76]]}}, "density": {"method": "The volume that VASP's r²SCAN gave after the learned potential's quench.", "known_error": "Against 31 measured amorphous metals it was 3% high on average, and its root-mean-square error in a change was 9%.", "g_per_cm3": 8.03}}